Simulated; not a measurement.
{"formula": "MnO2", "space_group": "C2/m", "property": "lattice thermal conductivity", "of": {"temperature_K": 300}, "method": {"name": "the phonons' Boltzmann equation with three-phonon, four-phonon and isotope scattering but none by spins, and wave-like tunnelling between branches, on forces from r²SCAN+U", "program": "The DFT code, phono3py 4.13 and FourPhonon 1.3, with our own scripts for the force constants", "known_error": "In our test of r²SCAN near 300 K on 44 crystals that are bonded in three dimensions, it lay typically 13% above single crystals' measured values and 50% above polycrystals', and one in ten was off by a factor of 2. None of those was a metal or a magnet, or held hydrogen."}, "notes": ["The conductivity is a mean over directions, for the perfect lattice as it is at 0 K, whether or not that survives to this temperature.", "The force constants were fitted to the forces in 158 randomly displaced supercells, with Born charges found by perturbation theory with PBEsol+U, on the crystal as relaxed in that, with a U of 3.9 eV on Mn.", "The forces are those of the ferrimagnetic state that was calculated, at 0 K. Heat that the spins carry is left out, and so is their scattering of phonons. That scattering would lower the lattice's part, above all where the spins are disordered. In our test at 300 K, MnF₂, MnO and MnTe, and NiO and Fe₂O₃ with a U, came out at 0.7 to 1.4 times their measured conductivities, but Cr₂O₃ at 3.4 times.", "The strongest bonds set the cubic forces' share, which says little of a loosely held atom.", "The carriers' medians are weighted by the heat that each mode carries, and that of the free path needn't be the product of the other two. These medians follow whichever modes still carry the heat, so more scattering can raise them.", "The carriers' speed along a direction is only its part that way, and the figures that name no direction are of the mean.", "Branches are counted from the lowest at each wavevector.", "The phonons' mesh has 1,122 wavevectors, and a listed mode's share of the heat is that of all its equivalent wavevectors together. The modes nearest Γ also stand for the longer waves that the mesh misses, so their shares, and those of the lowest frequencies, depend on the mesh.", "The grains' walls are taken to scatter every phonon. The values by axis within one grain have the bulk crystal's tunnelling.", "An element's sites are numbered in the order in which the structure lists them.", "The heat capacity and the diffusivity too are the vibrations' alone.", "Wavevectors q are in the reciprocal axes of the conventional cell.", "The remaining notes are on the crystal's structure and ground state.", "In our tests on oxides, the gap in r²SCAN with a U missed measured ones by 0.5 eV on average, and was about as often too wide as too narrow.", "r²SCAN+U can choose the wrong magnetic order, or give one to a crystal that really has none."], "structure": {"cell": {"a": 13.619, "b": 2.87, "c": 4.467, "beta": 92.57}, "sites": [["Mn", "2a", 0, 0, 0], ["Mn", "4i", 0.3412, 0, 0.4788], ["O", "4i", 0.0994, 0, 0.3104], ["O", "4i", 0.2281, 0, 0.7148], ["O", "4i", 0.4378, 0, 0.1873]], "relaxed_in": "r²SCAN+U (U = 1.7 eV on Mn)", "starting_structure": "a calculated one from the Materials Project"}, "values": {"conductivity_W_per_m_K": 59, "conductivity_by_axis_W_per_m_K": {"a": 41, "b": 99, "c": 37}, "isotopically_pure_conductivity_W_per_m_K": 59, "conductivity_in_100_nm_grains_W_per_m_K": 29, "conductivity_by_axis_within_one_100_nm_grain_W_per_m_K": {"a": 19, "b": 53, "c": 16}, "frequency_below_which_heat_is_carried_in_100_nm_grains_cm-1": {"50%": 181, "90%": 332}, "percent_of_heat_by_the_lowest_three_branches_in_100_nm_grains": 58, "lattice_thermal_diffusivity_mm2_per_s": 20, "isochoric_heat_capacity_MJ_per_m3_K": 2.93, "heat_carriers": {"median_free_path_nm": 98, "median_speed_km_per_s": 4.5, "median_lifetime_ps": 20, "percent_of_heat_capacity_that_carries_half_the_heat": 2.2}, "heat_carriers_along_the_best_direction": {"median_speed_km_per_s": 4.0, "median_lifetime_ps": 15, "percent_of_heat_capacity_that_carries_half_the_heat": 2.1}, "heat_carriers_along_the_worst_direction": {"median_speed_km_per_s": 3.1, "median_lifetime_ps": 30, "percent_of_heat_capacity_that_carries_half_the_heat": 0.6}, "frequency_below_which_heat_is_carried_cm-1": {"50%": 124, "90%": 281}, "percent_of_heat_by_frequency_cm-1": {"0 to 50": 15, "50 to 100": 24, "100 to 150": 22, "150 to 200": 14, "200 to 250": 11, "250 to 300": 6, "300 to 350": 4, "over 350": 4}, "percent_of_heat_by_branch": {"1": 27, "2": 26, "3": 22, "4": 5, "5": 5, "6": 3, "7 to 27": 12}, "modes_that_carry_the_most_heat": [{"branch": 3, "at": "q = (0, 1/17, 0)", "equivalent_wavevectors": 2, "frequency_cm-1": 67, "speed_km_per_s": 9.7, "lifetime_ps": 98, "percent_of_heat": 2.3}, {"branch": 3, "at": "q = (0, 1/17, 1/11)", "equivalent_wavevectors": 4, "frequency_cm-1": 80, "speed_km_per_s": 8.8, "lifetime_ps": 62, "percent_of_heat": 2.1}, {"branch": 3, "at": "q = (0, 0, 1/11)", "equivalent_wavevectors": 2, "frequency_cm-1": 43, "speed_km_per_s": 6.4, "lifetime_ps": 170, "percent_of_heat": 1.8}, {"branch": 2, "at": "q = (0, 0, 1/11)", "equivalent_wavevectors": 2, "frequency_cm-1": 31, "speed_km_per_s": 4.5, "lifetime_ps": 310, "percent_of_heat": 1.6}, {"branch": 2, "at": "q = (0, 1/17, 0)", "equivalent_wavevectors": 2, "frequency_cm-1": 38, "speed_km_per_s": 5.6, "lifetime_ps": 190, "percent_of_heat": 1.5}, {"branch": 2, "at": "q = (1/3, 0, 0)", "equivalent_wavevectors": 2, "frequency_cm-1": 45, "speed_km_per_s": 5.4, "lifetime_ps": 140, "percent_of_heat": 1.4}, {"branch": 3, "at": "q = (1/3, 1/17, 0)", "equivalent_wavevectors": 4, "frequency_cm-1": 96, "speed_km_per_s": 9.0, "lifetime_ps": 32, "percent_of_heat": 1.3}, {"branch": 1, "at": "q = (0, 1/17, 0)", "equivalent_wavevectors": 2, "frequency_cm-1": 29, "speed_km_per_s": 4.3, "lifetime_ps": 260, "percent_of_heat": 1.2}], "heat_capacity_weighted_anharmonic_linewidth_percent_of_frequency": 0.49, "cubic_forces_at_classical_thermal_displacements_percent_of_harmonic": 12, "four_phonon_percent_of_heat_carrying_phonons_scattering": 3, "tunnelling_percent_of_conductivity": 0}, "measured": ["Measured on MnO2 (α, I4/m): thermal conductivity 0.65 W/(m K) (300 K, n-type, hydrothermally synthesized sample).", "Measured on MnO2 (phase not stated): thermal conductivity 7.234 W/(m K) (298 K)."], "ground_state": {"method": "r²SCAN+U", "program": "dft", "energy_above_hull_meV_per_atom": 0, "magnetic_order": "ferrimagnetic"}, "notes_on_the_results": {"notes": ["The conductivity would be 3% higher without four-phonon scattering, and 4% lower in the relaxation-time approximation.", "Our own correction for the longest sound waves, which phono3py's mesh samples poorly, gives 10% of the conductivity.", "By the fitted force constants, the lowest optical mode at Γ is 132 cm⁻¹, with 83% of its kinetic energy on O (44% on O1 and 35% on O3) and 17% on Mn (17% on Mn2); and the lowest mode of the waves that double the cell, at the zone-boundary point q = (1, 0, 0), is 74 cm⁻¹, moving the atoms mostly along c, with 58% of its kinetic energy on Mn (33% on Mn2 and 25% on Mn1) and 42% on O (18% on O1 and 18% on O3).", "A separate calculation of its harmonic spectrum, by frozen waves, found no imaginary mode at its own wavevectors."]}, "run_times": {"this_property": ["Drawing of randomly displaced supercells: 3 s on 4 vCPUs (AMD EPYC).", "r²SCAN+U single point, 160 runs (spin-polarised): from 10 s (27 atoms, 3×3×3 k-mesh) to 49 s (45 atoms, 36 k-points) on 16 vCPUs (AMD EPYC), summing to 51 min.", "r²SCAN+U single point, 2 runs (27 atoms, 16 k-points, spin-polarised): 26 s each on 4 vCPUs (AMD EPYC).", "PBEsol+U single point, 3 runs (9 atoms, spin-polarised): from 8 s (135 k-points) to 20 s (450 k-points) on 4 vCPUs (AMD EPYC), summing to 46 s.", "PBEsol+U relaxation (9 atoms, 240 k-points, spin-polarised, 5 steps): 7 s on 16 vCPUs (AMD EPYC).", "PBEsol+U single point with band energies (9 atoms, 450 k-points, bands at 349 k-points, spin-polarised): 13 s on 16 vCPUs (AMD EPYC).", "PBEsol+U single point with band energies (9 atoms, 450 k-points, bands at 22 k-points, spin-polarised): 21 s on 4 vCPUs (AMD EPYC).", "PBEsol+U DFPT permittivity and Born charges with their ground state (9 atoms, 288 k-points, 288-point k-mesh for the field's response in a reduced basis, 768-point k-mesh for the sum of the electric susceptibility, spin-polarised): 3.0 min on 16 vCPUs (AMD EPYC).", "phono3py and FourPhonon, phonon Boltzmann transport with three-phonon scattering and randomly sampled four-phonon processes, after a fit of force constants to given forces (9 atoms, 1,122 three-phonon q-points): 6.7 min on 16 vCPUs (AMD EPYC).", "Together these used 16 vCPU-hours."]}}